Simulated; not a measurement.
{"formula": "MnPd5Sn", "space_group": "P4/mmm", "property": "magnetic moments under pressure", "method": {"name": "r²SCAN, from cells of slightly less and more volume with the shape and atoms relaxed, at 0 K", "program": "dft", "known_error": "In our tests of r²SCAN on three strongly magnetic metals, the net moment's fall with pressure was within 12% of the measured one in two of them, but three times too small in YFe₂, and in 29 crystals whose d ln m/d ln V was 1 or more, another meta-GGA found no magnetic order in half, and typically differed by a factor of two in the rest."}, "notes": ["The values leave out spin–orbit coupling.", "The remaining notes are on the crystal's structure and ground state.", "r²SCAN can give a metal moments that are too large, or that the real one lacks, and can choose the wrong order."], "structure": {"cell": {"a": 3.959, "c": 7.437}, "sites": [["Mn", "1a", 0, 0, 0], ["Pd", "1c", 0.5, 0.5, 0], ["Pd", "4i", 0, 0.5, 0.2595], ["Sn", "1d", 0.5, 0.5, 0.5]], "relaxed_in": "r²SCAN", "starting_structure": "a calculated one from the Alexandria database"}, "values": {"log_moment_slope_with_log_volume": 0.2, "hydrostatic_bulk_modulus_GPa": 144}, "ground_state": {"method": "r²SCAN", "program": "dft", "energy_above_hull_meV_per_atom": 78, "magnetic_order": "ferromagnetic"}, "notes_on_the_results": {"notes": ["With 2% less and more volume (steps of 0.02 in ln V), and the shape and atoms relaxed, in the same magnetic order, the pressure changes by +3.02 and −2.72 GPa, which is a bulk modulus of 144 GPa. Each 1% of volume changes a by 0.39% and c by 0.23%.", "The integral of the spin density's size, which is 0.70 μB per atom, changes by −0.41% when squeezed and by +0.39% when stretched, so d ln m/d ln V is 0.20. The net moment changes by −0.025 and +0.027 μB per formula unit."]}, "run_times": {"this_property": ["r²SCAN relaxation in a fixed cell, 7 runs (7 atoms, 810 k-points, spin-polarised): from 18 s (1 step) to 30 s (3 steps) on 16 vCPUs (Intel Xeon), summing to 2.6 min."]}}